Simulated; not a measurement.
{"material": "amorphous Si₈₇B₁₃ oxynitride with 79% N", "family": "silicate glasses and oxynitrides", "design": {"base": "Si", "second": "B", "second_percent": 13, "third": null, "third_percent": 0, "fourth": null, "fourth_percent": 0, "nitrogen": 79}, "nominal_atomic_percent": {"B": 5.45, "N": 45.91, "O": 12.2, "Si": 36.45}, "method": "One cell of this glass, which learned potentials quenched from the melt and DFT then relaxed. One cell's values scatter about the glass's. Springs kept the hot anions from pairing. So fast a quench leaves more disorder than a real glass has, and the composition may really crystallise or unmix. VASP then calculated the cells in r²SCAN+rVV10 at one k-point, without spin. A cell counts as relaxed if no force is over 0.15 eV/Å. A learned potential proposes how the ions follow a strain or a field, and directions in which it slides are pinned. That can leave one cell's modulus a fifth too high. The moduli are Voigt's averages, an upper bound. Neighbours are counted within 1.32 times the cation's usual distance to its three nearest anions, and their means are over the cations. The mean bond length averages each kind of bond's median. The formation energy is from the elements' crystals and molecules, whose runs had their own cutoff and k-meshes, with no correction. The electrons' responses are plain r²SCAN's. The spectrum is of independent electrons on a finer mesh, with the empty bands raised by HSE06's shift. Tauc's line is fitted where α is 30,000 to 200,000 per cm, and no gap is given where it ends well below the cells' lowest transitions. The index is at 633 nm, from ε∞ in a finite field, with that spectrum's dispersion.", "check_against_measurements": {"summary": "Against measurements on dense films and bulk glasses of oxides and oxynitrides, this method's mean error, and its root-mean-square error in a change, were: density 1% low and 5% (45 cases); Young's modulus 18% low and 21% (29 cases); index 1% high and 3% (34 cases); dielectric constant κ 3% low and 37% (76 cases); Tauc gap 13% low and 23% (31 cases, and 1 with no value). Over amorphous materials of all sorts, they were 1% high and 2% for 50 bond lengths, and 1% high and 13% for 53 coordination numbers. No formation energy or thermal conductivity was compared.", "properties": {"density": {"bar": "met", "least_change_taken_as_resolved": "12%"}, "Young's modulus": {"bar": "missed, with an error in a change of 21% (23% among films), against a bar of 11% and 64% for predicting no change", "least_change_taken_as_resolved": "26%"}, "refractive index": {"bar": "missed, with an error in a change of 4.1% among films, against a bar of 3.5% and 19% for predicting no change", "least_change_taken_as_resolved": "7%"}, "dielectric constant κ": {"bar": "missed, with an error in a change of 37% (45% among films), against a bar of 15% and 90% for predicting no change", "least_change_taken_as_resolved": "57%"}, "Tauc gap": {"bar": "missed, with an error in a change of 23%, against a bar of 9% and 39% for predicting no change", "least_change_taken_as_resolved": "26%"}, "mean bond length": {"bar": "missed, with an error in a change of 2.7% among films, against a bar of 2% and 22% for predicting no change", "least_change_taken_as_resolved": "4%"}, "mean coordination number": {"bar": "missed, with an error in a change of 13% (15% among films), against a bar of 10% and 69% for predicting no change", "least_change_taken_as_resolved": "17%"}}}, "atoms_in_the_cell": {"B": 5, "N": 45, "O": 12, "Si": 36}, "density_g_per_cm3": 2.953, "youngs_modulus_gpa": 248.488, "mean_coordination": 3.927, "mean_bond_length_angstrom": 1.698, "formation_energy_ev_per_atom": -1.387, "static_dielectric_constant": 7.449, "refractive_index": 1.946, "tauc_gap_ev": 4.849, "bulk_modulus_gpa": 164.767, "shear_modulus_gpa": 99.503, "electronic_dielectric_constant": 3.692, "hse06_gap_between_levels_at_gamma_ev": 4.546, "failures": [], "structure_from_the_learned_potential": {"cubic_cell_side_angstrom": 10.204, "positions_angstrom": {"B": [[7.887, 6.01, 7.212], [2.77, 7.27, 2.097], [0.655, 0.808, 9.734], [0.226, 9.442, 7.808], [5.58, 5.117, 8.515]], "N": [[3.304, 6.739, 0.881], [5.612, 1.929, 7.722], [1.332, 3.861, 4.371], [2.859, 2.816, 2.553], [9.373, 5.841, 9.266], [7.972, 9.748, 5.053], [0.301, 8.535, 4.813], [5.141, 4.217, 1.649], [1.985, 6.248, 8.864], [7.885, 3.124, 1.449], [8.378, 7.243, 6.558], [1.982, 6.678, 3.215], [9.234, 9.828, 7.168], [3.244, 8.695, 1.91], [8.481, 2.808, 9.046], [6.112, 3.95, 9.438], [9.256, 9.383, 2.475], [6.587, 9.482, 7.616], [9.474, 5.418, 2.812], [5.352, 9.292, 0.195], [2.723, 9.032, 4.486], [1.5, 0.364, 2.69], [7.322, 5.957, 0.919], [4.312, 4.495, 4.336], [1.083, 0.206, 8.488], [3.912, 10.143, 6.853], [7.391, 7.634, 3.436], [1.475, 1.792, 0.222], [8.601, 4.683, 6.987], [8.007, 8.399, 9.935], [3.015, 2.006, 8.267], [8.809, 3.285, 4.373], [0.61, 7.994, 7.698], [0.752, 6.199, 5.403], [3.015, 7.472, 6.323], [5.327, 8.812, 4.874], [4.682, 4.465, 7.302], [6.972, 0.997, 10.061], [3.011, 3.946, 10.201], [6.861, 6.114, 8.249], [3.101, 8.817, 8.993], [9.584, 0.527, 0.179], [6.541, 0.111, 2.688], [7.008, 4.972, 3.254], [0.069, 1.067, 4.773]], "O": [[4.644, 1.664, 0.94], [0.311, 8.036, 0.278], [3.407, 2.606, 5.706], [0.731, 3.677, 8.532], [5.865, 6.315, 5.542], [4.671, 5.978, 9.193], [6.508, 3.771, 5.604], [8.329, 2.029, 6.497], [0.099, 2.523, 2.469], [5.001, 6.666, 3.096], [5.86, 1.061, 5.37], [4.156, 0.684, 3.403]], "Si": [[3.835, 8.375, 0.329], [3.932, 3.133, 1.255], [6.725, 2.501, 8.856], [5.293, 5.055, 3.069], [5.528, 0.16, 4.079], [0.753, 5.496, 3.824], [2.962, 9.835, 3.07], [9.014, 0.717, 5.854], [9.337, 9.108, 0.724], [7.82, 9.277, 3.362], [8.486, 1.882, 0.297], [0.461, 6.93, 9.238], [7.872, 8.886, 6.605], [8.368, 3.968, 2.909], [7.935, 6.261, 2.567], [2.845, 0.245, 8.205], [6.74, 9.456, 9.362], [3.01, 3.39, 4.268], [2.0, 2.943, 9.275], [5.774, 0.507, 1.125], [4.142, 2.821, 7.212], [8.05, 3.511, 5.866], [1.838, 7.558, 4.745], [0.281, 9.874, 3.712], [7.804, 6.616, 9.624], [3.249, 5.602, 9.869], [6.65, 4.327, 0.814], [5.898, 7.343, 4.267], [5.55, 0.483, 6.878], [10.024, 7.426, 6.035], [1.507, 1.889, 1.937], [9.377, 4.213, 8.479], [3.803, 8.852, 5.737], [0.143, 2.657, 4.132], [2.431, 7.596, 7.897], [5.261, 4.807, 5.751]]}}, "structure_relaxed_by_dft": {"cubic_cell_side_angstrom": 10.2, "positions_angstrom": {"B": [[7.885, 6.01, 7.201], [2.78, 7.261, 2.1], [0.649, 0.812, 9.719], [0.219, 9.436, 7.813], [5.578, 5.119, 8.513]], "N": [[3.315, 6.734, 0.881], [5.602, 1.925, 7.729], [1.333, 3.857, 4.37], [2.851, 2.822, 2.549], [9.371, 5.837, 9.272], [7.976, 9.754, 5.045], [0.322, 8.538, 4.826], [5.141, 4.212, 1.652], [1.984, 6.233, 8.861], [7.878, 3.118, 1.461], [8.372, 7.239, 6.543], [1.991, 6.663, 3.212], [9.234, 9.813, 7.16], [3.246, 8.693, 1.903], [8.477, 2.815, 9.06], [6.112, 3.951, 9.434], [9.266, 9.369, 2.476], [6.583, 9.481, 7.612], [9.466, 5.418, 2.818], [5.353, 9.279, 0.191], [2.731, 9.018, 4.469], [1.5, 0.37, 2.69], [7.314, 5.964, 0.916], [4.307, 4.49, 4.335], [1.08, 0.205, 8.475], [3.911, 10.143, 6.843], [7.389, 7.635, 3.439], [1.463, 1.797, 0.219], [8.603, 4.683, 6.991], [8.013, 8.401, 9.927], [3.005, 1.998, 8.261], [8.801, 3.281, 4.378], [0.608, 7.981, 7.704], [0.751, 6.19, 5.394], [3.005, 7.476, 6.318], [5.331, 8.822, 4.869], [4.664, 4.461, 7.302], [6.973, 0.99, 10.058], [3.014, 3.943, 10.197], [6.866, 6.113, 8.242], [3.101, 8.811, 8.986], [9.583, 0.527, 0.178], [6.548, 0.122, 2.682], [7.003, 4.973, 3.245], [0.075, 1.068, 4.786]], "O": [[4.641, 1.657, 0.935], [0.321, 8.032, 0.275], [3.401, 2.599, 5.703], [0.733, 3.683, 8.527], [5.847, 6.32, 5.539], [4.672, 5.985, 9.183], [6.506, 3.783, 5.612], [8.329, 2.033, 6.508], [0.089, 2.517, 2.483], [4.994, 6.669, 3.093], [5.869, 1.072, 5.362], [4.154, 0.69, 3.403]], "Si": [[3.832, 8.37, 0.325], [3.932, 3.129, 1.255], [6.723, 2.502, 8.852], [5.289, 5.056, 3.069], [5.534, 0.174, 4.071], [0.758, 5.491, 3.816], [2.961, 9.835, 3.061], [9.012, 0.72, 5.861], [9.342, 9.103, 0.725], [7.826, 9.277, 3.361], [8.485, 1.884, 0.312], [0.462, 6.924, 9.232], [7.862, 8.883, 6.596], [8.366, 3.962, 2.913], [7.928, 6.265, 2.56], [2.846, 0.242, 8.197], [6.742, 9.449, 9.354], [3.007, 3.387, 4.266], [1.996, 2.944, 9.271], [5.772, 0.501, 1.122], [4.131, 2.817, 7.21], [8.047, 3.515, 5.87], [1.848, 7.548, 4.752], [0.288, 9.873, 3.723], [7.796, 6.619, 9.621], [3.252, 5.6, 9.864], [6.651, 4.329, 0.816], [5.893, 7.349, 4.265], [5.549, 0.488, 6.87], [10.023, 7.42, 6.033], [1.499, 1.893, 1.934], [9.372, 4.212, 8.482], [3.802, 8.853, 5.728], [0.142, 2.656, 4.149], [2.43, 7.581, 7.897], [5.248, 4.808, 5.755]]}}, "run_times": ["melt and quench on the learned potential PET-MAD-S 1.6 (with VASP's single points, to correct its pressure), 6 runs (98 to 100 atoms): 4,771 to 10,368 s each on 4 vCPUs (AMD EPYC, Intel Xeon).", "r²SCAN+rVV10 relaxation in VASP, 6 runs (98 to 100 atoms): 170 to 352 s each on 16 vCPUs (AMD EPYC, Intel Xeon).", "r²SCAN response to a field in VASP, 4 runs (98 to 100 atoms): 615 to 1,773 s each on 16 vCPUs (AMD EPYC, Intel Xeon).", "r²SCAN+rVV10 force constants in VASP, 4 runs (98 to 100 atoms): 421 to 638 s each on 16 vCPUs (AMD EPYC, Intel Xeon).", "r²SCAN+rVV10 elastic constants in VASP, 6 runs (98 to 100 atoms): 502 to 1,326 s each on 16 vCPUs (AMD EPYC, Intel Xeon).", "HSE06 levels in VASP, 4 runs (98 to 100 atoms): 105 to 160 s each on 16 vCPUs (AMD EPYC).", "r²SCAN optical spectrum in VASP, 4 runs (98 to 100 atoms): 342 to 842 s each on 16 vCPUs (AMD EPYC, Intel Xeon)."]}